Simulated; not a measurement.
{"formula": "NaPu4Br10", "space_group": "I4/m", "property": "plasma frequency and Fermi velocity", "method": {"name": "r²SCAN+U (U = 1 eV on Pu)", "program": "The DFT code and BoltzTraP2 26.3.1", "known_error": "In our tests on 28 metals, its plasma frequencies missed the measured ones by 13% in the median and were mostly too high, most of all in the magnets Fe and FeSn, at 1.7 and 2.6 times the measured."}, "notes": ["BoltzTraP2 interpolated the bands from 2026 irreducible k-points. The sums over the Fermi surface are at 300 K, without spin–orbit coupling, averaged over magnetic domains. The plasma frequency is Drude's, unscreened. All electrons are taken to have one mean free path λ, which isn't calculated. Correlations that make electrons heavier are left out.", "In reality an actinide's 5f bands are much changed by spin–orbit coupling and by correlation, which are left out, so these figures are only a rough guide wherever those bands reach the Fermi level.", "These figures depend on the U, and this method can leave a real Mott insulator metallic.", "These are the figures of the magnetic order that is given, and can change much with that order.", "The remaining notes are on the crystal's structure and ground state.", "In our tests, r²SCAN+U put plutonium's dihalides, Pu₂Cl₅ and Pu₂Br₅ 40 to 110 meV per atom below mixtures of the metal and the trihalide. That is doubtful, since a study of the phase diagram of Pu and PuCl₃ found no lower chloride (Los Alamos report LADC-5728).", "The ground state's moments on plutonium are the spins alone, without the orbital moments that spin–orbit coupling brings. The real moments on plutonium, and their order, may be quite different, and in many such metals they vanish.", "r²SCAN+U can choose the wrong magnetic order, or give one to a crystal that really has none."], "caution": "The crystal's structure or ground state is in some doubt; see the notes after the results.", "values": {"plasma_frequency_eV": 0.32, "rms_fermi_velocity_1e5_m_per_s": 0.35, "resistivity_times_mean_free_path_1e-16_ohm_m2": 184, "lowest_plasma_frequency_eV": 0.32, "highest_plasma_frequency_eV": 0.33, "resistivity_times_mean_free_path_along_best_axis_1e-16_ohm_m2": 177, "resistivity_times_mean_free_path_along_worst_axis_1e-16_ohm_m2": 187, "spin_polarisation_of_current_percent": 100}, "structure": {"cell": {"a": 11.499, "c": 7.273}, "sites": [["Na", "2a", 0, 0, 0], ["Pu", "8h", 0.2033, 0.3977, 0], ["Br", "4d", 0, 0.5, 0.25], ["Br", "16i", 0.0995, 0.2027, 0.2519]], "relaxed_in": "r²SCAN+U (U = 1 eV on Pu)", "starting_structure": "a calculated one from the Alexandria database"}, "ground_state": {"method": "r²SCAN+U", "program": "dft", "energy_above_hull_meV_per_atom": 0, "magnetic_order": "ferromagnetic", "kind_of_order_is_decided_in_this_method": false}, "notes_on_the_results": {"notes": ["The plasma frequency is 0.32 eV in the ab plane and 0.33 along c, with a root mean square of 0.32.", "The resistivity times λ is 187 × 10⁻¹⁶ Ω m² in the ab plane and 177 along c, with a harmonic mean of 184.", "The mean plasma frequency is 0.32 eV for the majority spin and 0.00 eV for the minority spin, which add in squares. In these sums the two spins have 1.02 and 0.00 states per eV and atom. With one relaxation time, the current's spin polarisation is 100%, in favour of the majority spin.", "The remaining notes are on the crystal's structure and ground state.", "The magnetic order is undecided, since the lowest states are too close to rank with confidence.", "In its magnetic order, a distortion strains the crystal by up to 0.7%, which is averaged out in the structure that is given.", "The ground state's Fermi level lies about 0.1 eV below a gap of about 0.8 eV, with 1 hole between them for every 15 atoms.", "The crystal comes out as a metal with its U, which suits insulators: a U favours moments, and an order of charges or orbitals that would open a gap can be missed."]}, "run_times": {"this_property": ["r²SCAN+U single point with band energies, 11 runs (15 atoms, 252 k-points, spin-polarised): from 2.6 min (bands at 320 k-points) to 15 min (bands at 379 k-points) on 16 vCPUs, summing to 92 min.", "BoltzTraP2, band interpolation and Boltzmann transport, 4 runs (15 atoms): from 3 s (6 bands, 253 irreducible k-points) to 30 s (7 bands, 2,026 irreducible k-points) on 4 vCPUs, summing to 43 s.", "Together these used 25 vCPU-hours."]}}